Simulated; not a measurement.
{"formula": "K2W2O7", "space_group": "P2_1/c", "property": "Bader charges", "method": {"name": "r²SCAN, with Bader's analysis of the density", "program": "our DFT code", "known_error": "In our tests on over 100 crystals, our DFT code's and VASP's mean charges of an element differed by 0.01 e in the median, and by about 0.3 e at most, in perchlorates, where our DFT code's match a calculation with all the electrons."}, "notes": ["Sites are numbered by element in the order of the structure's list, and are given only where an element's atoms differ by 0.05 e or more.", "A Bader charge is not an oxidation state: in a salt it's usually smaller, and in an alloy it also counts how the atoms share the space.", "Our own script averages the atoms' charges, and gives any maximum of the density on a bond between two like atoms of a non-metal or metalloid to those atoms.", "The values leave out spin–orbit coupling.", "The remaining notes are on the crystal's structure and ground state.", "The measured crystal that matches it was made under high pressure, and may be only metastable at normal pressure.", "The gap in r²SCAN is typically 20 to 30% too narrow, by our tests."], "values": {"mean_charges_e": {"K": 0.89, "W": 3.1, "O": -1.14}, "charges_of_unlike_sites_e": {"O1": -1.2, "O2": -1.17, "O3": -1.07, "O4": -1.14}, "mean_basin_volumes_Å3": {"K": 19.4, "W": 9.0, "O": 14.8}}, "structure": {"cell": {"a": 3.899, "b": 13.696, "c": 6.003, "beta": 90.39}, "sites": [["K", "4e", 0.4879, 0.1677, 0.1707], ["W", "4e", 0.0492, 0.5667, 0.7834], ["O", "2a", 0, 0, 0], ["O", "4e", -0.0039, 0.0819, 0.4116], ["O", "4e", -0.0048, 0.1879, 0.8116], ["O", "4e", 0.4898, 0.056, 0.7243]], "relaxed_in": "r²SCAN", "starting_structure": "a measured one from the Crystallography Open Database"}, "ground_state": {"method": "r²SCAN", "program": "our DFT code", "energy_above_hull_meV_per_atom": 0, "magnetic_order": "none"}, "run_times": {"this_property": ["Our DFT code, r²SCAN single point with Bader charges (22 atoms, 112 k-points): 10 s on 16 vCPUs (AMD EPYC)."]}}